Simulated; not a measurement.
{"material": "amorphous Ta₀.₇B₀.₃O₂.₂ on 4H-SiC", "family": "amorphous insulators on GaN and silicon carbide", "design": {"channel": "4H-SiC", "host": "Ta", "guest": "B", "share": 0.3, "nitrogen": 0}, "what": "one periodic stack of amorphous Ta₀.₇B₀.₃O₂.₂ and 4H-SiC(0001), with two interfaces", "formula": "Ta21B9C120H24O78Si120", "method": "Quenched from the melt with the learned potential PET-MAD, and partly relaxed in r²SCAN with the channel's inner planes held. The barriers use this stack's line-up, HSE06 edges for the channel, and dielectric-dependent PBE0 edges for the vibrating glass. The channel is two mirrored halves, whose backs are capped with hydrogen and face each other across a gap.", "check_against_measurements": {"summary": "Barriers for holes were compared with 18 photoemission values from three groups, mostly of simple oxides on GaN. A change of insulator within one group's values was 0.63 eV off, against 1.03 eV for predicting no change, but among the metal oxides alone it was hardly better than predicting no change. Barriers for electrons failed the same check (1.6 eV off, no better than no change), and oxynitrides, the interface's own dipole and the other properties are unchecked.", "properties": {"barrier for holes": {"bar": "missed, with an error in a change of 0.63 eV, where 0.5 was allowed and predicting no change gives 1.03", "least_change_taken_as_resolved": "0.65 eV"}}, "failed": {"barrier for electrons": "an error in a change of 1.63 eV, against a bar of 0.50 and 1.60 for predicting no change"}}, "known_limit": "Against 12 measured cases on GaN and SiC, ten of this method's conduction edges were within about 0.8 eV, as often high as low. MgO's was about 3 eV too low, and that of an oxide of Al and Ti 1.5 eV too high. So a change in the barrier for electrons between insulators was no better than predicting none.", "caveats": ["By our own rule, a cell is partly crystallised if its cations' strongest Bragg peak is over half a perfect crystal's. Glassy ones have 0.15 to 0.4 of it, and some lie between.", "The hybrid's gaps of these glasses can miss those of real films by about 2 eV either way. Silica's is 9.9 eV against a measured 8.9 (Afanas'ev and Stesmans, 2000), and MgO's barriers on GaN are 2.3 eV for holes and 0.1 for electrons, against a measured 1.2 and 2.8 (Supardan and colleagues, 2019)."], "quench_ps": 13.8, "partly_crystallised": false, "strongest_bragg_peak_of_the_cations": 0.272, "barriers_ev": {"electrons": 0.859, "holes": 2.008}, "r2scan_gap_at_one_k_point_ev": 2.854, "largest_force_left_ev_angstrom": 0.561, "structure_from_learned_potential": {"lattice_angstrom": [[9.228, 5.328, 0.0], [-9.228, 5.328, 0.0], [0.0, 0.0, 45.308]], "sites_fractional": [["Si", 0.9999, 0.51, 0.6039], ["Si", 0.1666, 0.8422, 0.6043], ["Si", 0.0039, 0.0111, 0.6078], ["Si", 0.1708, 0.3446, 0.6051], ["Si", 0.3324, 0.6755, 0.6055], ["Si", 0.3411, 0.1787, 0.6043], ["Si", 0.5127, 0.5192, 0.6067], ["Si", 0.6673, 0.8419, 0.6024], ["Si", 0.5063, 0.0078, 0.6052], ["Si", 0.6619, 0.3379, 0.6045], ["Si", 0.8357, 0.6747, 0.6029], ["Si", 0.835, 0.1747, 0.6036], ["C", 0.1675, 0.6746, 0.5905], ["C", 0.3375, 0.0074, 0.5919], ["C", 0.1697, 0.1745, 0.5924], ["C", 0.3394, 0.5104, 0.5925], ["C", 0.4991, 0.8391, 0.5906], ["C", 0.5025, 0.3466, 0.5904], ["C", 0.6721, 0.6777, 0.5896], ["C", 0.8378, 0.0081, 0.5911], ["C", 0.6682, 0.1742, 0.5904], ["C", 0.8309, 0.5043, 0.5907], ["C", 0.0014, 0.8438, 0.5909], ["C", 0.0028, 0.3421, 0.5913], ["Si", 0.167, 0.668, 0.5492], ["Si", 0.3343, 0.0011, 0.5497], ["Si", 0.1667, 0.1676, 0.55], ["Si", 0.3348, 0.5017, 0.55], ["Si", 0.4992, 0.834, 0.5491], ["Si", 0.5004, 0.3362, 0.5493], ["Si", 0.6672, 0.6679, 0.5487], ["Si", 0.8348, 0.0011, 0.5494], ["Si", 0.6666, 0.1678, 0.5491], ["Si", 0.8325, 0.5002, 0.5491], ["Si", 0.0001, 0.8358, 0.5494], ["Si", 0.0005, 0.3349, 0.5494], ["C", 0.1667, 0.5, 0.5355], ["C", 0.3333, 0.8333, 0.5355], ["C", 0.1667, 1.0, 0.5355], ["C", 0.3333, 0.3333, 0.5355], ["C", 0.5, 0.6667, 0.5355], ["C", 0.5, 0.1667, 0.5355], ["C", 0.6667, 0.5, 0.5355], ["C", 0.8333, 0.8333, 0.5355], ["C", 0.6667, 1.0, 0.5355], ["C", 0.8333, 0.3333, 0.5355], ["C", 0.0, 0.6667, 0.5355], ["C", 0.0, 0.1667, 0.5355], ["Si", 0.1667, 0.5, 0.4937], ["Si", 0.3333, 0.8333, 0.4937], ["Si", 0.1667, 1.0, 0.4937], ["Si", 0.3333, 0.3333, 0.4937], ["Si", 0.5, 0.6667, 0.4937], ["Si", 0.5, 0.1667, 0.4937], ["Si", 0.6667, 0.5, 0.4937], ["Si", 0.8333, 0.8333, 0.4937], ["Si", 0.6667, 1.0, 0.4937], ["Si", 0.8333, 0.3333, 0.4937], ["Si", 0.0, 0.6667, 0.4937], ["Si", 0.0, 0.1667, 0.4937], ["C", 0.1667, 0.6667, 0.4798], ["C", 0.3333, 0.0, 0.4798], ["C", 0.1667, 0.1667, 0.4798], ["C", 0.3333, 0.5, 0.4798], ["C", 0.5, 0.8333, 0.4798], ["C", 0.5, 0.3333, 0.4798], ["C", 0.6667, 0.6667, 0.4798], ["C", 0.8333, 0.0, 0.4798], ["C", 0.6667, 0.1667, 0.4798], ["C", 0.8333, 0.5, 0.4798], ["C", 0.0, 0.8333, 0.4798], ["C", 0.0, 0.3333, 0.4798], ["Si", 0.1667, 0.6667, 0.4381], ["Si", 0.3333, 0.0, 0.4381], ["Si", 0.1667, 0.1667, 0.4381], ["Si", 0.3333, 0.5, 0.4381], ["Si", 0.5, 0.8333, 0.4381], ["Si", 0.5, 0.3333, 0.4381], ["Si", 0.6667, 0.6667, 0.4381], ["Si", 0.8333, 0.0, 0.4381], ["Si", 0.6667, 0.1667, 0.4381], ["Si", 0.8333, 0.5, 0.4381], ["Si", 0.0, 0.8333, 0.4381], ["Si", 0.0, 0.3333, 0.4381], ["C", 1.0, 0.5, 0.4244], ["C", 0.1667, 0.8333, 0.4244], ["C", 0.0, 0.0, 0.4244], ["C", 0.1667, 0.3333, 0.4244], ["C", 0.3333, 0.6667, 0.4244], ["C", 0.3333, 0.1667, 0.4244], ["C", 0.5, 0.5, 0.4244], ["C", 0.6667, 0.8333, 0.4244], ["C", 0.5, 1.0, 0.4244], ["C", 0.6667, 0.3333, 0.4244], ["C", 0.8333, 0.6667, 0.4244], ["C", 0.8333, 0.1667, 0.4244], ["Si", 1.0, 0.5, 0.3826], ["Si", 0.1667, 0.8333, 0.3826], ["Si", 0.0, 0.0, 0.3826], ["Si", 0.1667, 0.3333, 0.3826], ["Si", 0.3333, 0.6667, 0.3826], ["Si", 0.3333, 0.1667, 0.3826], ["Si", 0.5, 0.5, 0.3826], ["Si", 0.6667, 0.8333, 0.3826], ["Si", 0.5, 1.0, 0.3826], ["Si", 0.6667, 0.3333, 0.3826], ["Si", 0.8333, 0.6667, 0.3826], ["Si", 0.8333, 0.1667, 0.3826], ["C", 0.1667, 0.6667, 0.3686], ["C", 0.3333, 0.0, 0.3686], ["C", 0.1667, 0.1667, 0.3686], ["C", 0.3333, 0.5, 0.3686], ["C", 0.5, 0.8333, 0.3686], ["C", 0.5, 0.3333, 0.3686], ["C", 0.6667, 0.6667, 0.3686], ["C", 0.8333, 0.0, 0.3686], ["C", 0.6667, 0.1667, 0.3686], ["C", 0.8333, 0.5, 0.3686], ["C", 0.0, 0.8333, 0.3686], ["C", 0.0, 0.3333, 0.3686], ["H", 0.1667, 0.6667, 0.345], ["H", 0.3333, 0.0, 0.345], ["H", 0.1667, 0.1667, 0.345], ["H", 0.3333, 0.5, 0.345], ["H", 0.5, 0.8333, 0.345], ["H", 0.5, 0.3333, 0.345], ["H", 0.6667, 0.6667, 0.345], ["H", 0.8333, 0.0, 0.345], ["H", 0.6667, 0.1667, 0.345], ["H", 0.8333, 0.5, 0.345], ["H", 0.0, 0.8333, 0.345], ["H", 0.0, 0.3333, 0.345], ["Si", 0.9993, 0.4946, 0.0007], ["Si", 0.1573, 0.8204, 0.0001], ["Si", 0.9892, 0.9896, 0.9992], ["Si", 0.1659, 0.3281, 0.0013], ["Si", 0.3297, 0.6615, 0.9997], ["Si", 0.3256, 0.1562, 0.0], ["Si", 0.5037, 0.4989, 0.9977], ["Si", 0.6585, 0.8302, 0.9994], ["Si", 0.4898, 0.993, 0.9991], ["Si", 0.6664, 0.3342, 0.998], ["Si", 0.8312, 0.6613, 0.0022], ["Si", 0.8299, 0.1649, 0.0], ["C", 0.1639, 0.6603, 0.0145], ["C", 0.3257, 0.9913, 0.014], ["C", 0.16, 0.1584, 0.0133], ["C", 0.3343, 0.4963, 0.0126], ["C", 0.4942, 0.83, 0.014], ["C", 0.4959, 0.3282, 0.0121], ["C", 0.6637, 0.6656, 0.0138], ["C", 0.8273, 0.9965, 0.0132], ["C", 0.6607, 0.1629, 0.0117], ["C", 0.832, 0.4939, 0.0147], ["C", 0.9974, 0.83, 0.0143], ["C", 0.9984, 0.3284, 0.0144], ["Si", 0.1664, 0.6659, 0.0558], ["Si", 0.3321, 0.9983, 0.0555], ["Si", 0.1653, 0.1648, 0.0554], ["Si", 0.3343, 0.4997, 0.0551], ["Si", 0.499, 0.833, 0.0554], ["Si", 0.4995, 0.3328, 0.0547], ["Si", 0.6656, 0.6665, 0.0554], ["Si", 0.8322, 0.9993, 0.0553], ["Si", 0.6653, 0.1662, 0.0547], ["Si", 0.833, 0.4985, 0.0558], ["Si", 0.0001, 0.8334, 0.0558], ["Si", 0.9996, 0.3326, 0.0558], ["C", 0.1667, 0.5, 0.0693], ["C", 0.3333, 0.8333, 0.0693], ["C", 0.1667, 1.0, 0.0693], ["C", 0.3333, 0.3333, 0.0693], ["C", 0.5, 0.6667, 0.0693], ["C", 0.5, 0.1667, 0.0693], ["C", 0.6667, 0.5, 0.0693], ["C", 0.8333, 0.8333, 0.0693], ["C", 0.6667, 1.0, 0.0693], ["C", 0.8333, 0.3333, 0.0693], ["C", 0.0, 0.6667, 0.0693], ["C", 0.0, 0.1667, 0.0693], ["Si", 0.1667, 0.5, 0.1111], ["Si", 0.3333, 0.8333, 0.1111], ["Si", 0.1667, 1.0, 0.1111], ["Si", 0.3333, 0.3333, 0.1111], ["Si", 0.5, 0.6667, 0.1111], ["Si", 0.5, 0.1667, 0.1111], ["Si", 0.6667, 0.5, 0.1111], ["Si", 0.8333, 0.8333, 0.1111], ["Si", 0.6667, 1.0, 0.1111], ["Si", 0.8333, 0.3333, 0.1111], ["Si", 0.0, 0.6667, 0.1111], ["Si", 0.0, 0.1667, 0.1111], ["C", 0.1667, 0.6667, 0.1251], ["C", 0.3333, 0.0, 0.1251], ["C", 0.1667, 0.1667, 0.1251], ["C", 0.3333, 0.5, 0.1251], ["C", 0.5, 0.8333, 0.1251], ["C", 0.5, 0.3333, 0.1251], ["C", 0.6667, 0.6667, 0.1251], ["C", 0.8333, 0.0, 0.1251], ["C", 0.6667, 0.1667, 0.1251], ["C", 0.8333, 0.5, 0.1251], ["C", 0.0, 0.8333, 0.1251], ["C", 0.0, 0.3333, 0.1251], ["Si", 0.1667, 0.6667, 0.1667], ["Si", 0.3333, 0.0, 0.1667], ["Si", 0.1667, 0.1667, 0.1667], ["Si", 0.3333, 0.5, 0.1667], ["Si", 0.5, 0.8333, 0.1667], ["Si", 0.5, 0.3333, 0.1667], ["Si", 0.6667, 0.6667, 0.1667], ["Si", 0.8333, 0.0, 0.1667], ["Si", 0.6667, 0.1667, 0.1667], ["Si", 0.8333, 0.5, 0.1667], ["Si", 0.0, 0.8333, 0.1667], ["Si", 0.0, 0.3333, 0.1667], ["C", 1.0, 0.5, 0.1805], ["C", 0.1667, 0.8333, 0.1805], ["C", 0.0, 0.0, 0.1805], ["C", 0.1667, 0.3333, 0.1805], ["C", 0.3333, 0.6667, 0.1805], ["C", 0.3333, 0.1667, 0.1805], ["C", 0.5, 0.5, 0.1805], ["C", 0.6667, 0.8333, 0.1805], ["C", 0.5, 1.0, 0.1805], ["C", 0.6667, 0.3333, 0.1805], ["C", 0.8333, 0.6667, 0.1805], ["C", 0.8333, 0.1667, 0.1805], ["Si", 1.0, 0.5, 0.2223], ["Si", 0.1667, 0.8333, 0.2223], ["Si", 0.0, 0.0, 0.2223], ["Si", 0.1667, 0.3333, 0.2223], ["Si", 0.3333, 0.6667, 0.2223], ["Si", 0.3333, 0.1667, 0.2223], ["Si", 0.5, 0.5, 0.2223], ["Si", 0.6667, 0.8333, 0.2223], ["Si", 0.5, 1.0, 0.2223], ["Si", 0.6667, 0.3333, 0.2223], ["Si", 0.8333, 0.6667, 0.2223], ["Si", 0.8333, 0.1667, 0.2223], ["C", 0.1667, 0.6667, 0.2362], ["C", 0.3333, 0.0, 0.2362], ["C", 0.1667, 0.1667, 0.2362], ["C", 0.3333, 0.5, 0.2362], ["C", 0.5, 0.8333, 0.2362], ["C", 0.5, 0.3333, 0.2362], ["C", 0.6667, 0.6667, 0.2362], ["C", 0.8333, 0.0, 0.2362], ["C", 0.6667, 0.1667, 0.2362], ["C", 0.8333, 0.5, 0.2362], ["C", 0.0, 0.8333, 0.2362], ["C", 0.0, 0.3333, 0.2362], ["H", 0.1667, 0.6667, 0.2598], ["H", 0.3333, 0.0, 0.2598], ["H", 0.1667, 0.1667, 0.2598], ["H", 0.3333, 0.5, 0.2598], ["H", 0.5, 0.8333, 0.2598], ["H", 0.5, 0.3333, 0.2598], ["H", 0.6667, 0.6667, 0.2598], ["H", 0.8333, 0.0, 0.2598], ["H", 0.6667, 0.1667, 0.2598], ["H", 0.8333, 0.5, 0.2598], ["H", 0.0, 0.8333, 0.2598], ["H", 0.0, 0.3333, 0.2598], ["O", 0.9601, 0.9667, 0.9633], ["O", 0.9336, 0.6549, 0.8389], ["Ta", 0.1322, 0.0926, 0.7905], ["O", 0.2265, 0.2812, 0.6833], ["O", 0.3089, 0.1123, 0.8061], ["O", 0.4927, 0.6958, 0.9057], ["O", 0.4611, 0.9767, 0.9625], ["O", 0.1167, 0.654, 0.8843], ["Ta", 0.9239, 0.9142, 0.9221], ["O", 0.1953, 0.0622, 0.7013], ["O", 0.4026, 0.4437, 0.7296], ["O", 0.5516, 0.6933, 0.8481], ["O", 0.9888, 0.2207, 0.7013], ["Ta", 0.6868, 0.0521, 0.6692], ["O", 0.7696, 0.7223, 0.9213], ["O", 0.6065, 0.6642, 0.6985], ["O", 0.1415, 0.8354, 0.6397], ["O", 0.0993, 0.9191, 0.917], ["O", 0.9497, 0.9781, 0.7258], ["O", 0.9862, 0.1277, 0.9168], ["O", 0.3338, 0.6645, 0.9637], ["O", 0.0878, 0.2376, 0.7875], ["O", 0.6778, 0.3602, 0.9621], ["Ta", 0.5502, 0.9862, 0.7405], ["B", 0.1531, 0.0421, 0.8521], ["O", 0.7273, 0.1249, 0.7586], ["O", 0.2653, 0.1705, 0.7551], ["O", 0.7762, 0.2244, 0.6924], ["O", 0.6076, 0.962, 0.9099], ["O", 0.2532, 0.1623, 0.8682], ["Ta", 0.4847, 0.5327, 0.8212], ["O", 0.5336, 0.0143, 0.641], ["O", 0.2604, 0.5204, 0.6814], ["B", 0.8235, 0.6445, 0.8266], ["O", 0.5146, 0.7939, 0.7385], ["O", 0.3685, 0.1946, 0.6398], ["O", 0.4034, 0.1057, 0.9086], ["O", 0.0109, 0.0261, 0.6444], ["O", 0.8383, 0.6783, 0.6398], ["B", 0.934, 0.5236, 0.7178], ["O", 0.9936, 0.5336, 0.6393], ["O", 0.6415, 0.2353, 0.7916], ["O", 0.5155, 0.2535, 0.7367], ["O", 0.017, 0.4887, 0.9647], ["Ta", 0.0293, 0.072, 0.688], ["O", 0.5799, 0.3955, 0.9046], ["Ta", 0.1492, 0.7374, 0.8487], ["O", 0.3051, 0.1219, 0.9643], ["Ta", 0.6275, 0.8472, 0.8773], ["O", 0.4117, 0.9959, 0.7607], ["O", 0.5026, 0.3996, 0.8477], ["O", 0.8979, 0.567, 0.9209], ["O", 0.8738, 0.5264, 0.6913], ["O", 0.4975, 0.6334, 0.7829], ["O", 0.6316, 0.3239, 0.6404], ["B", 0.9084, 0.2869, 0.7061], ["O", 0.8324, 0.6506, 0.9674], ["O", 0.1671, 0.3607, 0.6406], ["O", 0.5343, 0.9962, 0.6996], ["O", 0.6591, 0.8422, 0.6387], ["Ta", 0.0096, 0.6812, 0.6662], ["O", 0.7171, 0.6351, 0.8133], ["O", 0.2977, 0.8068, 0.9213], ["O", 0.608, 0.9772, 0.8512], ["O", 0.9782, 0.6466, 0.7353], ["O", 0.9988, 0.3059, 0.8462], ["Ta", 0.2918, 0.9789, 0.9368], ["O", 0.3224, 0.6854, 0.6414], ["Ta", 0.4553, 0.2497, 0.8753], ["O", 0.7379, 0.6876, 0.7482], ["O", 0.5347, 0.5095, 0.9617], ["Ta", 0.0114, 0.2806, 0.9394], ["B", 0.2552, 0.6334, 0.6681], ["O", 0.8442, 0.1845, 0.9636], ["Ta", 0.5362, 0.629, 0.7438], ["O", 0.8954, 0.3264, 0.7897], ["B", 0.499, 0.2721, 0.6547], ["Ta", 0.4643, 0.2191, 0.7784], ["Ta", 0.4839, 0.8106, 0.936], ["B", 0.2221, 0.3906, 0.6687], ["O", 0.6357, 0.8352, 0.9634], ["O", 0.0809, 0.4447, 0.9152], ["O", 0.921, 0.7945, 0.6883], ["Ta", 0.6932, 0.5207, 0.9374], ["O", 0.021, 0.8957, 0.774], ["O", 0.8258, 0.1646, 0.6393], ["O", 0.7858, 0.95, 0.6821], ["O", 0.356, 0.8687, 0.8461], ["O", 0.9578, 0.4107, 0.7233], ["B", 0.4872, 0.9914, 0.8504], ["Ta", 0.3574, 0.2512, 0.7157], ["O", 0.0696, 0.0558, 0.8306], ["O", 0.4973, 0.3975, 0.7893], ["Ta", 0.074, 0.3905, 0.8134], ["O", 0.822, 0.9119, 0.8836], ["O", 0.2872, 0.4533, 0.8209], ["Ta", 0.9306, 0.801, 0.7387], ["O", 0.4918, 0.2933, 0.6836], ["O", 0.5056, 0.1295, 0.8539], ["O", 0.5539, 0.5612, 0.6419], ["O", 0.1804, 0.6901, 0.6824], ["B", 0.7611, 0.2326, 0.781], ["O", 0.1389, 0.9102, 0.8561], ["Ta", 0.0836, 0.6192, 0.9285], ["O", 0.1631, 0.3187, 0.9646], ["O", 0.1331, 0.597, 0.8206], ["O", 0.1446, 0.7966, 0.9637], ["Ta", 0.7149, 0.7354, 0.6663]]}, "structure_after_r2scan": {"lattice_angstrom": [[9.228, 5.328, 0.0], [-9.228, 5.328, 0.0], [0.0, 0.0, 45.308]], "sites_fractional": [["Si", 0.0012, 0.5057, 0.6038], ["Si", 0.1668, 0.837, 0.604], ["Si", 0.0052, 0.006, 0.6079], ["Si", 0.1706, 0.3395, 0.6059], ["Si", 0.3322, 0.671, 0.6049], ["Si", 0.3398, 0.1734, 0.604], ["Si", 0.5083, 0.5113, 0.6058], ["Si", 0.6641, 0.8362, 0.6024], ["Si", 0.5041, 0.0028, 0.6043], ["Si", 0.6621, 0.3334, 0.6042], ["Si", 0.8369, 0.6707, 0.6035], ["Si", 0.8336, 0.1704, 0.6056], ["C", 0.1679, 0.6706, 0.5901], ["C", 0.3361, 0.0033, 0.5914], ["C", 0.1694, 0.171, 0.5924], ["C", 0.3374, 0.5056, 0.5922], ["C", 0.4981, 0.8348, 0.59], ["C", 0.5018, 0.3418, 0.5902], ["C", 0.6716, 0.6731, 0.5903], ["C", 0.8363, 0.0038, 0.5922], ["C", 0.6686, 0.1705, 0.5906], ["C", 0.8315, 0.501, 0.5911], ["C", 0.0012, 0.8391, 0.5911], ["C", 0.0018, 0.3368, 0.5921], ["Si", 0.1671, 0.6673, 0.549], ["Si", 0.3339, 0.0002, 0.5494], ["Si", 0.1668, 0.1671, 0.55], ["Si", 0.3342, 0.5006, 0.5499], ["Si", 0.499, 0.8333, 0.5488], ["Si", 0.5001, 0.3353, 0.5491], ["Si", 0.6675, 0.6674, 0.5488], ["Si", 0.8345, 0.0007, 0.5498], ["Si", 0.6671, 0.1673, 0.5492], ["Si", 0.8325, 0.4998, 0.5492], ["Si", 0.9999, 0.8348, 0.5494], ["Si", 0.0001, 0.3336, 0.5498], ["C", 0.1667, 0.5, 0.5355], ["C", 0.3333, 0.8333, 0.5355], ["C", 0.1667, 1.0, 0.5355], ["C", 0.3333, 0.3333, 0.5355], ["C", 0.5, 0.6667, 0.5355], ["C", 0.5, 0.1667, 0.5355], ["C", 0.6667, 0.5, 0.5355], ["C", 0.8333, 0.8333, 0.5355], ["C", 0.6667, 1.0, 0.5355], ["C", 0.8333, 0.3333, 0.5355], ["C", 0.0, 0.6667, 0.5355], ["C", 0.0, 0.1667, 0.5355], ["Si", 0.1667, 0.5, 0.4937], ["Si", 0.3333, 0.8333, 0.4937], ["Si", 0.1667, 1.0, 0.4937], ["Si", 0.3333, 0.3333, 0.4937], ["Si", 0.5, 0.6667, 0.4937], ["Si", 0.5, 0.1667, 0.4937], ["Si", 0.6667, 0.5, 0.4937], ["Si", 0.8333, 0.8333, 0.4937], ["Si", 0.6667, 1.0, 0.4937], ["Si", 0.8333, 0.3333, 0.4937], ["Si", 0.0, 0.6667, 0.4937], ["Si", 0.0, 0.1667, 0.4937], ["C", 0.1667, 0.6667, 0.4798], ["C", 0.3333, 0.0, 0.4798], ["C", 0.1667, 0.1667, 0.4798], ["C", 0.3333, 0.5, 0.4798], ["C", 0.5, 0.8333, 0.4798], ["C", 0.5, 0.3333, 0.4798], ["C", 0.6667, 0.6667, 0.4798], ["C", 0.8333, 0.0, 0.4798], ["C", 0.6667, 0.1667, 0.4798], ["C", 0.8333, 0.5, 0.4798], ["C", 0.0, 0.8333, 0.4798], ["C", 0.0, 0.3333, 0.4798], ["Si", 0.1667, 0.6667, 0.4381], ["Si", 0.3333, 0.0, 0.4381], ["Si", 0.1667, 0.1667, 0.4381], ["Si", 0.3333, 0.5, 0.4381], ["Si", 0.5, 0.8333, 0.4381], ["Si", 0.5, 0.3333, 0.4381], ["Si", 0.6667, 0.6667, 0.4381], ["Si", 0.8333, 0.0, 0.4381], ["Si", 0.6667, 0.1667, 0.4381], ["Si", 0.8333, 0.5, 0.4381], ["Si", 0.0, 0.8333, 0.4381], ["Si", 0.0, 0.3333, 0.4381], ["C", 1.0, 0.5, 0.4244], ["C", 0.1667, 0.8333, 0.4244], ["C", 0.0, 0.0, 0.4244], ["C", 0.1667, 0.3333, 0.4244], ["C", 0.3333, 0.6667, 0.4244], ["C", 0.3333, 0.1667, 0.4244], ["C", 0.5, 0.5, 0.4244], ["C", 0.6667, 0.8333, 0.4244], ["C", 0.5, 1.0, 0.4244], ["C", 0.6667, 0.3333, 0.4244], ["C", 0.8333, 0.6667, 0.4244], ["C", 0.8333, 0.1667, 0.4244], ["Si", 1.0, 0.5, 0.3826], ["Si", 0.1667, 0.8333, 0.3826], ["Si", 0.0, 0.0, 0.3826], ["Si", 0.1667, 0.3333, 0.3826], ["Si", 0.3333, 0.6667, 0.3826], ["Si", 0.3333, 0.1667, 0.3826], ["Si", 0.5, 0.5, 0.3826], ["Si", 0.6667, 0.8333, 0.3826], ["Si", 0.5, 1.0, 0.3826], ["Si", 0.6667, 0.3333, 0.3826], ["Si", 0.8333, 0.6667, 0.3826], ["Si", 0.8333, 0.1667, 0.3826], ["C", 0.1667, 0.6667, 0.3686], ["C", 0.3333, 0.0, 0.3686], ["C", 0.1667, 0.1667, 0.3686], ["C", 0.3333, 0.5, 0.3686], ["C", 0.5, 0.8333, 0.3686], ["C", 0.5, 0.3333, 0.3686], ["C", 0.6667, 0.6667, 0.3686], ["C", 0.8333, 0.0, 0.3686], ["C", 0.6667, 0.1667, 0.3686], ["C", 0.8333, 0.5, 0.3686], ["C", 0.0, 0.8333, 0.3686], ["C", 0.0, 0.3333, 0.3686], ["H", 0.1667, 0.6667, 0.345], ["H", 0.3333, 0.0, 0.345], ["H", 0.1667, 0.1667, 0.345], ["H", 0.3333, 0.5, 0.345], ["H", 0.5, 0.8333, 0.345], ["H", 0.5, 0.3333, 0.345], ["H", 0.6667, 0.6667, 0.345], ["H", 0.8333, 0.0, 0.345], ["H", 0.6667, 0.1667, 0.345], ["H", 0.8333, 0.5, 0.345], ["H", 0.0, 0.8333, 0.345], ["H", 0.0, 0.3333, 0.345], ["Si", 0.001, 0.4956, 0.0009], ["Si", 0.1603, 0.8213, 0.0004], ["Si", 0.9918, 0.9904, 0.9997], ["Si", 0.1666, 0.328, 0.0014], ["Si", 0.3309, 0.6614, 0.0001], ["Si", 0.3275, 0.1563, 0.0001], ["Si", 0.5046, 0.4984, 0.998], ["Si", 0.6593, 0.8283, 0.0005], ["Si", 0.4927, 0.9929, 0.9996], ["Si", 0.6686, 0.3353, 0.9983], ["Si", 0.8328, 0.6634, 0.0019], ["Si", 0.8314, 0.1646, 0.0003], ["C", 0.1654, 0.6606, 0.0147], ["C", 0.3281, 0.9919, 0.0142], ["C", 0.1622, 0.1591, 0.0134], ["C", 0.3352, 0.4958, 0.0127], ["C", 0.4953, 0.8298, 0.0145], ["C", 0.4972, 0.328, 0.0122], ["C", 0.6649, 0.6643, 0.0142], ["C", 0.8287, 0.9963, 0.0134], ["C", 0.6629, 0.1638, 0.0118], ["C", 0.834, 0.4961, 0.0144], ["C", 0.9992, 0.83, 0.0144], ["C", 0.9994, 0.3287, 0.0145], ["Si", 0.1666, 0.6659, 0.0558], ["Si", 0.3323, 0.9981, 0.0556], ["Si", 0.1656, 0.1648, 0.0554], ["Si", 0.3344, 0.4996, 0.0551], ["Si", 0.4988, 0.8328, 0.0557], ["Si", 0.4996, 0.3326, 0.0547], ["Si", 0.6657, 0.6661, 0.0555], ["Si", 0.8324, 0.9993, 0.0553], ["Si", 0.6657, 0.1663, 0.0548], ["Si", 0.8334, 0.499, 0.0557], ["Si", 0.0003, 0.8332, 0.0557], ["Si", 0.9998, 0.3326, 0.0559], ["C", 0.1667, 0.5, 0.0693], ["C", 0.3333, 0.8333, 0.0693], ["C", 0.1667, 1.0, 0.0693], ["C", 0.3333, 0.3333, 0.0693], ["C", 0.5, 0.6667, 0.0693], ["C", 0.5, 0.1667, 0.0693], ["C", 0.6667, 0.5, 0.0693], ["C", 0.8333, 0.8333, 0.0693], ["C", 0.6667, 1.0, 0.0693], ["C", 0.8333, 0.3333, 0.0693], ["C", 0.0, 0.6667, 0.0693], ["C", 0.0, 0.1667, 0.0693], ["Si", 0.1667, 0.5, 0.1111], ["Si", 0.3333, 0.8333, 0.1111], ["Si", 0.1667, 1.0, 0.1111], ["Si", 0.3333, 0.3333, 0.1111], ["Si", 0.5, 0.6667, 0.1111], ["Si", 0.5, 0.1667, 0.1111], ["Si", 0.6667, 0.5, 0.1111], ["Si", 0.8333, 0.8333, 0.1111], ["Si", 0.6667, 1.0, 0.1111], ["Si", 0.8333, 0.3333, 0.1111], ["Si", 0.0, 0.6667, 0.1111], ["Si", 0.0, 0.1667, 0.1111], ["C", 0.1667, 0.6667, 0.1251], ["C", 0.3333, 0.0, 0.1251], ["C", 0.1667, 0.1667, 0.1251], ["C", 0.3333, 0.5, 0.1251], ["C", 0.5, 0.8333, 0.1251], ["C", 0.5, 0.3333, 0.1251], ["C", 0.6667, 0.6667, 0.1251], ["C", 0.8333, 0.0, 0.1251], ["C", 0.6667, 0.1667, 0.1251], ["C", 0.8333, 0.5, 0.1251], ["C", 0.0, 0.8333, 0.1251], ["C", 0.0, 0.3333, 0.1251], ["Si", 0.1667, 0.6667, 0.1667], ["Si", 0.3333, 0.0, 0.1667], ["Si", 0.1667, 0.1667, 0.1667], ["Si", 0.3333, 0.5, 0.1667], ["Si", 0.5, 0.8333, 0.1667], ["Si", 0.5, 0.3333, 0.1667], ["Si", 0.6667, 0.6667, 0.1667], ["Si", 0.8333, 0.0, 0.1667], ["Si", 0.6667, 0.1667, 0.1667], ["Si", 0.8333, 0.5, 0.1667], ["Si", 0.0, 0.8333, 0.1667], ["Si", 0.0, 0.3333, 0.1667], ["C", 1.0, 0.5, 0.1805], ["C", 0.1667, 0.8333, 0.1805], ["C", 0.0, 0.0, 0.1805], ["C", 0.1667, 0.3333, 0.1805], ["C", 0.3333, 0.6667, 0.1805], ["C", 0.3333, 0.1667, 0.1805], ["C", 0.5, 0.5, 0.1805], ["C", 0.6667, 0.8333, 0.1805], ["C", 0.5, 1.0, 0.1805], ["C", 0.6667, 0.3333, 0.1805], ["C", 0.8333, 0.6667, 0.1805], ["C", 0.8333, 0.1667, 0.1805], ["Si", 1.0, 0.5, 0.2223], ["Si", 0.1667, 0.8333, 0.2223], ["Si", 0.0, 0.0, 0.2223], ["Si", 0.1667, 0.3333, 0.2223], ["Si", 0.3333, 0.6667, 0.2223], ["Si", 0.3333, 0.1667, 0.2223], ["Si", 0.5, 0.5, 0.2223], ["Si", 0.6667, 0.8333, 0.2223], ["Si", 0.5, 1.0, 0.2223], ["Si", 0.6667, 0.3333, 0.2223], ["Si", 0.8333, 0.6667, 0.2223], ["Si", 0.8333, 0.1667, 0.2223], ["C", 0.1667, 0.6667, 0.2362], ["C", 0.3333, 0.0, 0.2362], ["C", 0.1667, 0.1667, 0.2362], ["C", 0.3333, 0.5, 0.2362], ["C", 0.5, 0.8333, 0.2362], ["C", 0.5, 0.3333, 0.2362], ["C", 0.6667, 0.6667, 0.2362], ["C", 0.8333, 0.0, 0.2362], ["C", 0.6667, 0.1667, 0.2362], ["C", 0.8333, 0.5, 0.2362], ["C", 0.0, 0.8333, 0.2362], ["C", 0.0, 0.3333, 0.2362], ["H", 0.1667, 0.6667, 0.2598], ["H", 0.3333, 0.0, 0.2598], ["H", 0.1667, 0.1667, 0.2598], ["H", 0.3333, 0.5, 0.2598], ["H", 0.5, 0.8333, 0.2598], ["H", 0.5, 0.3333, 0.2598], ["H", 0.6667, 0.6667, 0.2598], ["H", 0.8333, 0.0, 0.2598], ["H", 0.6667, 0.1667, 0.2598], ["H", 0.8333, 0.5, 0.2598], ["H", 0.0, 0.8333, 0.2598], ["H", 0.0, 0.3333, 0.2598], ["O", 0.9683, 0.969, 0.9638], ["O", 0.0135, 0.6905, 0.8275], ["Ta", 0.1861, 0.0758, 0.7894], ["O", 0.2502, 0.2881, 0.6848], ["O", 0.3723, 0.1112, 0.8022], ["O", 0.4863, 0.6784, 0.9073], ["O", 0.4674, 0.9755, 0.963], ["O", 0.1279, 0.6454, 0.885], ["Ta", 0.9394, 0.9177, 0.9224], ["O", 0.206, 0.0614, 0.7023], ["O", 0.4105, 0.4472, 0.7325], ["O", 0.5941, 0.6637, 0.8538], ["O", 0.99, 0.196, 0.6984], ["Ta", 0.6703, 0.0009, 0.6658], ["O", 0.758, 0.7291, 0.9197], ["O", 0.6386, 0.6293, 0.7005], ["O", 0.1459, 0.8267, 0.6395], ["O", 0.1147, 0.9221, 0.9178], ["O", 0.9467, 0.9566, 0.7264], ["O", 0.9967, 0.1248, 0.9174], ["O", 0.3339, 0.6621, 0.9641], ["O", 0.1435, 0.2222, 0.7895], ["O", 0.6837, 0.3662, 0.9625], ["Ta", 0.6207, 0.9929, 0.7351], ["B", 0.2054, 0.0283, 0.8524], ["O", 0.784, 0.1138, 0.7598], ["O", 0.3112, 0.1622, 0.753], ["O", 0.7507, 0.1451, 0.702], ["O", 0.6442, 0.9455, 0.9129], ["O", 0.3016, 0.1607, 0.8659], ["Ta", 0.5302, 0.5199, 0.8231], ["O", 0.5267, 0.0011, 0.64], ["O", 0.2723, 0.5184, 0.681], ["B", 0.8882, 0.6656, 0.821], ["O", 0.5745, 0.7972, 0.7417], ["O", 0.3683, 0.1866, 0.6395], ["O", 0.4315, 0.1101, 0.9108], ["O", 0.0175, 0.0159, 0.6443], ["O", 0.8401, 0.6737, 0.6411], ["B", 0.9307, 0.4964, 0.7159], ["O", 0.003, 0.5283, 0.6392], ["O", 0.7031, 0.2522, 0.7863], ["O", 0.5611, 0.3078, 0.7348], ["O", 0.0193, 0.49, 0.9649], ["Ta", 0.0334, 0.0438, 0.6885], ["O", 0.6033, 0.3949, 0.9045], ["Ta", 0.1918, 0.7242, 0.8491], ["O", 0.3103, 0.1224, 0.9644], ["Ta", 0.6636, 0.819, 0.8819], ["O", 0.496, 0.0325, 0.7528], ["O", 0.5619, 0.3819, 0.8454], ["O", 0.9115, 0.5842, 0.9219], ["O", 0.8804, 0.5098, 0.689], ["O", 0.5262, 0.6336, 0.788], ["O", 0.6324, 0.3178, 0.6399], ["B", 0.8994, 0.2443, 0.7075], ["O", 0.8321, 0.6599, 0.9667], ["O", 0.1714, 0.3494, 0.6416], ["O", 0.5305, 0.9195, 0.6956], ["O", 0.6419, 0.8264, 0.6391], ["Ta", 0.0274, 0.6751, 0.6671], ["O", 0.7645, 0.6387, 0.8145], ["O", 0.3097, 0.8086, 0.9214], ["O", 0.6432, 0.9461, 0.8553], ["O", 0.9805, 0.6164, 0.7342], ["O", 0.0431, 0.2694, 0.849], ["Ta", 0.3063, 0.9824, 0.9372], ["O", 0.3286, 0.6811, 0.6409], ["Ta", 0.4991, 0.2387, 0.8748], ["O", 0.7652, 0.6757, 0.7526], ["O", 0.5358, 0.5075, 0.9617], ["Ta", 0.011, 0.2757, 0.9394], ["B", 0.2676, 0.6311, 0.6679], ["O", 0.8455, 0.182, 0.9638], ["Ta", 0.5645, 0.6184, 0.7493], ["O", 0.9455, 0.3071, 0.7931], ["B", 0.4994, 0.2565, 0.6542], ["Ta", 0.5244, 0.2339, 0.7739], ["Ta", 0.4896, 0.8023, 0.936], ["B", 0.234, 0.3867, 0.6691], ["O", 0.6338, 0.8237, 0.965], ["O", 0.0776, 0.4393, 0.9158], ["O", 0.965, 0.7976, 0.6903], ["Ta", 0.6951, 0.5231, 0.9378], ["O", 0.0675, 0.886, 0.77], ["O", 0.8197, 0.1561, 0.6417], ["O", 0.7888, 0.911, 0.6801], ["O", 0.3974, 0.8468, 0.8463], ["O", 0.9421, 0.3743, 0.7213], ["B", 0.5276, 0.9678, 0.853], ["Ta", 0.3778, 0.2626, 0.7156], ["O", 0.1233, 0.0255, 0.8289], ["O", 0.5452, 0.4079, 0.7875], ["Ta", 0.1193, 0.3626, 0.8172], ["O", 0.8676, 0.914, 0.8819], ["O", 0.3336, 0.429, 0.8257], ["Ta", 0.9505, 0.7852, 0.7376], ["O", 0.4966, 0.2645, 0.6835], ["O", 0.5459, 0.1048, 0.8577], ["O", 0.5441, 0.5467, 0.6417], ["O", 0.1968, 0.6896, 0.6832], ["B", 0.8162, 0.2271, 0.7802], ["O", 0.199, 0.9053, 0.861], ["Ta", 0.0927, 0.6209, 0.9291], ["O", 0.1627, 0.3178, 0.9648], ["O", 0.1735, 0.5658, 0.8261], ["O", 0.1531, 0.7986, 0.964], ["Ta", 0.7041, 0.7059, 0.6654]]}, "definitions": "The barrier for holes is the channel's valence edge less the insulator's, and that for electrons is the insulator's conduction edge less the channel's. By our own rule, the glass's valence edge passes over one filled level for every 20 anions, which in oxides usually puts it 0.2 to 0.7 eV under the highest, and with nitrogen can put it further. Its conduction edge passes over up to as many empty levels that are spread over fewer than ten atoms.", "run_times": ["r²SCAN and HSE06 on the channel's crystal (8 atoms): 8 s on 16 vCPUs (Intel Xeon).", "melt, quench and vibrations of the glass with PET-MAD, 6 runs (96 atoms): 1,229 to 2,830 s each on 4 vCPUs (AMD EPYC, Intel Xeon).", "r²SCAN relaxation of the glass in the DFT code, 6 runs (96 atoms): 150 to 1,438 s each on 16 vCPUs (AMD EPYC, Intel Xeon).", "levels of the glass in the DFT code, once with HSE06 and twice with dielectric-dependent PBE0, 6 runs (96 atoms): 156 to 413 s each on 16 vCPUs (AMD EPYC, Intel Xeon).", "melt and quench of the insulator on the channel with PET-MAD, 10 runs (276 atoms): 571 to 1,566 s each on 16 vCPUs (AMD EPYC, Intel Xeon).", "r²SCAN relaxation of the stack in the DFT code, 10 runs (372 atoms): 154 to 785 s each on 16 vCPUs (AMD EPYC, Intel Xeon)."]}